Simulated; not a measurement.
{"formula": "FeSbO4", "space_group": "Cmmm", "property": "Mössbauer parameters", "of": {"nucleus": "121Sb"}, "method": {"name": "r²SCAN", "program": "dft", "known_error": "In our tests its isomer shifts missed 16 measured ones by 0.5 mm/s on average, and its quadrupole couplings missed 83 measured ones of various elements, three of them Sb's, by 10% in the median."}, "notes": ["Those differ slightly, which adds to the error of any difference between the runs, and can by itself fail a check.", "The parameters are for atoms at rest. Velocities are for the γ ray of 37.13 keV. They are calculated without the U, on the structure and in the magnetic order that r²SCAN+U gave. The coupling is eQVzz, for the ground level's tabulated quadrupole moment Q of −543 mb (Stone, IAEA, INDC(NDS)-0833, 2021).", "The hyperfine field rests on the calculated magnetic order, leaves out its orbital and dipolar parts, and isn't given as a value. At Sb in Pd₂MnSb it was 15% too large (Phys. Rev. C 13, OSTI 7362589).", "The isomer shift is against InSb, from the density at the nucleus by a straight line that is fitted to the measured shifts of 16 sites. In our tests that line put InSb itself at +0.47 mm/s, and not at zero. How well it ranks similar crystals hasn't been tested.", "Spin–orbit coupling is left out, which can move the gradients at and beside Sb. In our tests it moved some heavy elements' by next to nothing, and Bi's in Bi₂Se₃ by over half.", "The gradients are those of the magnetic state, whose order, uneven filling of the orbitals or slight distortion can give a site a gradient or an asymmetry that the structure's symmetry forbids.", "The remaining notes are on the crystal's structure and ground state.", "In our tests on oxides, the gap in r²SCAN with a U missed measured ones by 0.5 eV on average, and was about as often too wide as too narrow.", "r²SCAN+U can choose the wrong magnetic order, or give one to a crystal that really has none."], "structure": {"cell": {"a": 6.452, "b": 6.693, "c": 3.091}, "sites": [["Fe", "2a", 0, 0, 0], ["Sb", "2c", 0.5, 0, 0.5], ["O", "4h", 0.1968, 0, 0.5], ["O", "4i", 0, 0.3075, 0]], "relaxed_in": "r²SCAN+U (U = 2.5 eV on Fe)", "starting_structure": "a calculated one from the Materials Project"}, "values": {"sites": {"Sb": {"isomer_shift_mm_per_s": 7.87, "quadrupole_coupling_mm_per_s": -4.76, "Vzz_1e21_V_per_m2": 10.9, "asymmetry": 0.8, "Vzz_axis": "along b", "contact_hyperfine_field_T": null}}}, "ground_state": {"method": "r²SCAN+U", "program": "dft", "energy_above_hull_meV_per_atom": 0, "magnetic_order": "antiferromagnetic"}, "notes_on_the_results": {"notes": ["At Sb the calculation gives a contact hyperfine field of zero.", "By Löwdin's projections, Sb's valence shell holds 1.00 s and 1.75 p electrons, of which the p orbital along the axis of Vzz holds 0.57 electrons, and the two across it 0.59 each on average. These counts move charge from anions to cations, so they compare only between sites with like neighbours, and to about 0.03 electron. In our tests an imbalance of under 0.2 electron followed the gradient poorly. In a few test crystals an s electron was worth about −19 mm/s of shift, and a p electron +1."]}, "run_times": {"this_property": ["r²SCAN single point (12 atoms, 64 k-points, spin-polarised): 7 s on 4 vCPUs (AMD EPYC).", "r²SCAN single point (12 atoms, 288 k-points, spin-polarised): 6 s on 16 vCPUs (AMD EPYC).", "r²SCAN single point with electric field gradients (12 atoms, 288 k-points, spin-polarised): 11 s on 16 vCPUs (AMD EPYC).", "r²SCAN single point (12 atoms, 288 k-points, spin-polarised): 15 s on 16 vCPUs (AMD EPYC).", "Together these used 9.0 vCPU-minutes."]}}